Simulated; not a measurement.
{"step": "RuO3(OH)* → RuO4* + H*", "face": "Ru(10-11)", "about": "Part of a network of reactions for the thermal atomic layer deposition of Ru on itself. The slab was cut from the crystal at rev-vdW-DF2's lattice (a = 2.711, c = 4.276 Å), and is 6.5 Å thick, with its lowest 50% of atoms held. In rev-vdW-DF2 its surface energy is 10% above that of the lowest face that was tried, (0001). In rev-vdW-DF2's tests of this slab with Cl, CO and an adatom, a finer k-mesh than the energies' moved an energy of adsorption by up to 0.02 eV (1.0%), a wider cell (where the site was the same) by 0.008 eV (0.4%), and more held layers by 0.09 eV (4.8%), where the percentages are of those energies' mean size.", "method": "Plane-wave PAW DFT in our DFT code. rev-vdW-DF2 made the structures and vibrations, from starts that learned potentials proposed, and r²SCAN+rVV10, optB88-vdW and RPBE are single points on those structures. optB88-vdW is close kin to rev-vdW-DF2, so their agreement shows little, and RPBE has no dispersion, so it binds large fragments too weakly. A star marks what is adsorbed. Each fragment is alone in its cell on a clean face, where a film that grows is crowded and rough. Energies are electronic, with no zero-point energy unless they say so. The slab is Ru56, with its lowest 28 atoms held, in a cell of 0.93 nm² by 22.5 Å, with a dipole correction. Its k-mesh is 2×2 shifted for structures and 3×3 for energies, which are extrapolated from a Gaussian smearing of 0.2 eV. Each energy had a search for lower electronic states. rev-vdW-DF2's also tested for a magnet, and the other methods have spin only where it found one. Wavenumbers are with the slab held still, so by the reduced mass the stretch of a bond to one of its atoms is too low, by up to about half where that atom is much the lighter. Reactants and products are each at their lowest found, and apart, from runs that aren't among those timed here. For a metal complex that any cycle doses, a whole silane, H2, O2, O3 and N2O, that is only among the forms in which it lands from the gas. Atoms count as bonded within 1.22 times the sum of their covalent radii plus 0.1 Å, and hollows of different stacking aren't told apart.", "search": "The learned potential PET-MAD began 18 scans and 40 guesses with the bonds half made, and refined the lowest, which it also tried at 24 other places. Another learned potential climbed from 32 copies of the lowest tops. A second search began from a low pose of RuO3(OH)* that DFT had relaxed, and DFT also tried pulling that apart. DFT tried 6 of the lowest paths, and a lower one may exist. Moves between sites and conformers are taken to be faster than the step. One calculator jumped between all these structures, which is the likely cause of any warning on its trajectory's energy.", "known_errors": ["Against 15 barriers of small molecules on Ru, Rh, Ir and NiAl, derived from measurements (three are those of functionals that match molecular beams, one of them RPBE), the mean absolute error was 0.41 eV (46% of the mean size) in rev-vdW-DF2, 0.50 (55%) in r²SCAN+rVV10, 0.35 (39%) in optB88-vdW and 0.16 (18%) in RPBE. On average rev-vdW-DF2 put the 7 from the gas 0.56 eV (77%) too low, the 5 splittings on the surface 0.29 eV (31%) too low and the 3 recombinations 0.28 eV (22%) too high. In rev-vdW-DF2, 29 differences between them of over 0.2 eV (0.87 on average) were 58% off, and 86% had the right sign. So rev-vdW-DF2 missed our pass mark (0.2 eV and 25%, with differences under 50% off and 85% right in sign). RPBE met it. Trends between faces are barely tested. No measured case had a halogen, a precursor or a large ligand, or was on Mo or a silicide.", "In all 26 whole reactions that were checked against tabulated enthalpies (of metal halides, carbonyls and RuO₄), all four methods put the way from the gaseous precursor to the film too far uphill, by a mean 1.6 to 1.9 eV a molecule (47% to 57% of the mean size). Their spread doesn't show this error, and how it's shared among the steps is unknown.", "A random 162 steps were searched again on PET-MAD alone, about three times as hard and from another seed. In rev-vdW-DF2 its top was over 0.1 eV lower (about 14% of a typical barrier) in 24, and that much higher in 11. Only 10 of the lower ones were converged saddles that lead to the products, and those were at most 0.5 eV lower.", "As a test of the program alone, VASP made r²SCAN+rVV10 single points on the same structures for 1099 steps of smaller fragments without spin. Its barriers differed from our DFT code's by a mean 0.004 eV (0.6% of their mean size), and by at most 0.03."], "outcome": "The top is a saddle that was converged on DFT's forces, with a negative curvature along its mode. DFT relaxations from its two sides gave the structures before and after it. Those could stop at 0.05 eV/Å, so either may be a shelf and no true minimum.", "top_above_the_reactants_eV": {"r²SCAN+rVV10": 1.28, "optB88-vdW": 1.34, "RPBE": 1.46}, "reaction_energy_eV": {"rev-vdW-DF2": -0.2, "r²SCAN+rVV10": -0.19, "optB88-vdW": -0.16, "RPBE": -0.17, "range": "0.04 eV, 22% of their mean size (0.04 eV without RPBE)", "signs": "agree"}, "rates": {"about": "By transition-state theory, at kT/h over the highest in free energy of the top and the two sides, with no tunnelling, diffusion or count of equivalent paths. Where two fragments meet, a constant is per site, and is to be multiplied by both coverages. The adsorbate's atoms vibrate harmonically on a rigid slab, with imaginary modes and those under 50 cm⁻¹ raised to that, which understates the entropy of what is loosely bound.", "°C": [200, 300, 400], "forward": {"rev-vdW-DF2_zero_point_change_to_the_top_eV": -0.22, "rev-vdW-DF2_prefactor_over_the_top_at_300_°C_per_s": "4.4e+12", "log10_rate_constant_per_s": {"rev-vdW-DF2": [1.8, 3.8, 5.1], "r²SCAN+rVV10": [1.2, 3.3, 4.7], "optB88-vdW": [0.6, 2.8, 4.3], "RPBE": [-0.7, 1.7, 3.4], "range": [2.5, 2.1, 1.7], "range_without_RPBE": [1.2, 1.0, 0.8]}}, "backward": {"rev-vdW-DF2_zero_point_change_to_the_top_eV": -0.08, "rev-vdW-DF2_prefactor_over_the_top_at_300_°C_per_s": "4.4e+12", "log10_rate_constant_per_s": {"rev-vdW-DF2": [-1.8, 0.8, 2.6], "r²SCAN+rVV10": [-2.3, 0.4, 2.3], "optB88-vdW": [-2.6, 0.1, 2.0], "RPBE": [-4.0, -1.0, 1.0], "range": [2.2, 1.8, 1.6], "range_without_RPBE": [0.8, 0.7, 0.6]}}}, "in_rev-vdW-DF2": {"apart": {"RuO3(OH)*": "Ru to 4 Ru; O to 1 Ru (×2); O to 3 Ru; O to 2 Ru", "RuO4*": "Ru to 4 Ru; O to 3 Ru (×2); O to 1 Ru (×2)", "H*": "H to 3 Ru"}, "along_the_path": {"before": {"eV_against_the_top_on_the_structures_mesh": -0.89, "parting_O2–H3_Å": 0.98, "bonded": "Ru to 4 Ru; O to 1 Ru; O to 2 Ru (×3)"}, "top": {"eV_against_the_top_on_the_structures_mesh": 0.0, "parting_O2–H3_Å": 1.43, "bonded": "Ru to 4 Ru; O to 1 Ru; H to 1 Ru; O to 2 Ru (×3)"}, "after": {"eV_against_the_top_on_the_structures_mesh": -0.69, "parting_O2–H3_Å": 2.84, "bonded": "Ru to 4 Ru; O to 1 Ru; H to 2 Ru; O to 2 Ru (×3)"}}, "at_the_top": {"bonds_to_the_slab_Å": {"Ru1–Ru(s)": [2.51, 2.53, 2.6, 2.65], "O2–Ru(s)": [2.01], "H3–Ru(s)": [1.94], "O4–Ru(s)": [1.99, 2.15], "O5–Ru(s)": [1.98, 2.12], "O6–Ru(s)": [2.02, 2.06]}, "own_bonds_Å": {"Ru1–O2": 2.01, "Ru1–O4": 2.0, "Ru1–O5": 2.04, "Ru1–O6": 2.04}, "bader_charge_e": -2.24, "bader_charges_e": {"Ru1": 1.03, "O2": -0.85, "H3": 0.12, "O4": -0.84, "O5": -0.86, "O6": -0.85}, "work_function_eV": {"clean": 5.2, "with_it": 5.45}, "d_band_centre_of_the_bonded_atoms_when_clean_eV": -1.38, "largest_move_of_a_slab_atom_Å": 0.21, "wavenumbers_cm-1": "1329i 131 144 191 216 236 268 317 325 367 380 392 437 463 514 546 554 833", "structure_Å": "Ru1 0.00 0.00 1.57; O2 0.47 -1.95 1.63; H3 -0.50 -2.87 1.11; O4 -1.99 -0.13 1.67; O5 1.96 0.56 1.49; O6 -0.26 2.02 1.41; Ru(s) 0.97 -1.45 -0.25; Ru(s) 1.01 1.54 -0.14; Ru(s) -1.70 1.37 0.15; Ru(s) -1.75 -1.34 0.11; Ru(s) -1.64 -4.00 0.02; Ru(s) 3.20 0.04 0.04"}}, "run_times": ["a search for a fragment's poses with the learned potential PET-MAD (62 atoms): 348 s on 16 vCPUs (Intel Xeon).", "a search for a step's saddles with the learned potential PET-MAD, 2 runs (62 atoms): 675 to 677 s each on 16 vCPUs (AMD EPYC, Intel Xeon).", "rev-vdW-DF2 search for a saddle and its ends in our DFT code, with the learned potential PET-MAD choosing the steps, 4 runs (62 atoms): 274 to 6,116 s each on 16 vCPUs (AMD EPYC, Intel Xeon).", "rev-vdW-DF2 relaxation of a slab in our DFT code (56 atoms): 27 s on 16 vCPUs (AMD EPYC).", "rev-vdW-DF2 single point on a slab in our DFT code, with a search for lower electronic states, 3 runs (56 to 62 atoms): 19 to 226 s each on 16 vCPUs (AMD EPYC).", "r²SCAN+rVV10 single point on a slab in our DFT code, with a search for lower electronic states, 2 runs (56 to 62 atoms): 134 to 245 s each on 16 vCPUs (AMD EPYC, Intel Xeon).", "optB88-vdW single point on a slab in our DFT code, with a search for lower electronic states, 2 runs (56 to 62 atoms): 45 s each on 16 vCPUs (AMD EPYC).", "RPBE single point on a slab in our DFT code, with a search for lower electronic states, 2 runs (56 to 62 atoms): 33 to 65 s each on 16 vCPUs (Intel Xeon).", "searches for saddles and their ends with a learned potential, and not DFT (62 atoms): 15 s on one shared H100.", "rev-vdW-DF2 force constants of an adsorbate by finite differences in our DFT code (62 atoms): 352 s on 16 vCPUs (AMD EPYC)."]}